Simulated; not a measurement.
{"material": "amorphous Nb₀.₈Y₀.₂O₂.₃ on monolayer WSe₂", "family": "amorphous insulators on monolayer channels", "design": {"channel": "WSe2", "host": "Nb", "guest": "Y", "share": 0.2, "nitrogen": 0}, "what": "one periodic stack of amorphous Nb₀.₈Y₀.₂O₂.₃ and monolayer WSe₂, with two interfaces", "formula": "Nb29W12Y7H8O87Se24", "method": "A stack is periodic, with one perfect trigonal prismatic sheet of 12 formula units between the two faces of a film of the insulator. The film was melted and quenched alone by the learned potential PET-MAD, with every mass set to 25 u, and four hydrogens on each face, which extra anions balance (two H₂O in an oxide). Restraints kept it within 21 Å, the anions apart, and each hydrogen on an anion near its face. That potential, with D3's dispersion, laid the sheet on the film and set the stack's height. Then r²SCAN+rVV10 relaxed its atoms for up to about eight steps at Γ, and r²SCAN at one other k-point lined up the sheet and the film's middle by the potentials at their atoms. The insulator's edges are medians over 6 cells of the glass alone, which PET-MAD quenched and r²SCAN relaxed. They are from PBE0 with 1/ε∞ of exact exchange, in one snapshot of PET-MAD's zero-point and 300 K vibrations. The sheet is cut from the 2H crystal, as r²SCAN+rVV10 relaxes that. Its edges are the free sheet's in HSE06, each moved as spin–orbit coupling moves r²SCAN's. The code is our DFT code, but for the crystal, the spin–orbit shifts and the glass's ε∞, which are VASP's.", "check_against_measurements": {"summary": "This method failed its check, against 20 barriers for holes by photoemission on MoS₂ and WS₂ of one or more layers. A change of insulator was 1.31 eV off (root mean square), where 0.5 was allowed and predicting no change gives 1.28. The values were 1.0 eV off, and the worst, one each of TiO₂ and ZnO, 2.5 eV. Three changes of channel on silica were 0.95 eV off, against 0.57. Six conduction edges by internal photoemission were from 0.4 eV too low to 1.4 eV too high. These figures are from before hydrogen was tethered to the anions in the melt. The channel's gap, which the barrier for electrons subtracts, is unchecked, as are the density, the permittivity and the bonds.", "properties": {}}, "caveats": ["The barriers rest on the dipoles of the film's faces, which the potential and the assumed amount of hydrogen set, and the standard errors leave that out. The potential feels no long-range field, and nothing keeps a film unpolarised. So a stack's barriers are for the film's middle, between faces whose own can differ by 2 eV. An insulator that is grown on a sheet may meet it quite differently, and its screening of the sheet's gap isn't included.", "A stack has a gap if r²SCAN gives it over 0.3 eV at its one k-point. The others are averaged in, and the mean is unsound if they are the majority.", "By our own rule, a cell is partly crystallised if its cations' strongest Bragg peak is over half a perfect crystal's. Glassy ones have 0.15 to 0.4 of it, and some lie between.", "The hybrid's gaps of these glasses can miss those of real films by about 2 eV either way. Silica's is 9.9 eV against a measured 8.9 (Afanas'ev and Stesmans, 2000).", "The quick quench leaves defects in some films, such as molecules of water, or silicon with under four anions."], "this_stack": {"electron_barrier_ev": -0.375, "hole_barrier_ev": 3.914, "r2scan_gap_at_one_k_point_ev": 1.074}, "mean_of_all_stacks": {"electron_barrier_ev": -0.048, "hole_barrier_ev": 3.588, "percent_with_a_gap": 100.0}, "partly_crystallised": false, "strongest_bragg_peak_of_the_cations": 0.306, "closest_pair_across_without_hydrogen": {"atoms": "Se–O", "angstrom": 2.95}, "hydrogens_on_no_anion": 0, "oxygens_with_two_or_more_hydrogens": 2, "quench_ps": 13.8, "structure_from_learned_potential": {"lattice_angstrom": [[11.424, 0.0, 0.0], [-5.712, 9.894, 0.0], [0.0, 0.0, 27.576]], "sites_fractional": [["W", 0.1614, 0.6637, 0.0649], ["Se", 0.8271, 0.3292, 0.0044], ["Se", 0.8281, 0.3302, 0.1246], ["W", 0.3273, 0.996, 0.065], ["Se", 0.9948, 0.6633, 0.0046], ["Se", 0.9936, 0.6629, 0.1249], ["W", 0.1593, 0.1616, 0.0634], ["Se", 0.8281, 0.8298, 0.0039], ["Se", 0.827, 0.8295, 0.1249], ["W", 0.3289, 0.498, 0.0639], ["Se", 0.9932, 0.1629, 0.0035], ["Se", 0.9946, 0.1629, 0.1244], ["W", 0.4946, 0.8299, 0.0647], ["Se", 0.162, 0.4971, 0.005], ["Se", 0.1613, 0.4963, 0.1247], ["W", 0.4944, 0.3297, 0.0638], ["Se", 0.1611, 0.995, 0.0039], ["Se", 0.1604, 0.9973, 0.1248], ["W", 0.6612, 0.6633, 0.0641], ["Se", 0.3278, 0.3299, 0.0034], ["Se", 0.3254, 0.3293, 0.1224], ["W", 0.8275, 0.996, 0.0643], ["Se", 0.4951, 0.6643, 0.0037], ["Se", 0.4948, 0.663, 0.1246], ["W", 0.6607, 0.1627, 0.0647], ["Se", 0.3274, 0.8296, 0.0049], ["Se", 0.3278, 0.8295, 0.1255], ["W", 0.8272, 0.4965, 0.0643], ["Se", 0.4939, 0.1618, 0.0046], ["Se", 0.4941, 0.164, 0.1248], ["W", 0.994, 0.8299, 0.0646], ["Se", 0.6613, 0.4964, 0.0036], ["Se", 0.6601, 0.4961, 0.1243], ["W", 0.9941, 0.3293, 0.0643], ["Se", 0.6607, 0.9964, 0.0042], ["Se", 0.6615, 0.9964, 0.125], ["O", 0.9996, 0.3777, 0.8213], ["Y", 0.9623, 0.1924, 0.3531], ["O", 0.3635, 0.4039, 0.7796], ["Nb", 0.1833, 0.5307, 0.3471], ["O", 0.3449, 0.8439, 0.642], ["O", 0.995, 0.0492, 0.4872], ["O", 0.3407, 0.5711, 0.3852], ["O", 0.6976, 0.3442, 0.3782], ["O", 0.0395, 0.198, 0.759], ["Nb", 0.9867, 0.8821, 0.3122], ["O", 0.9093, 0.8953, 0.5648], ["Nb", 0.3703, 0.8722, 0.4815], ["O", 0.7452, 0.7451, 0.6654], ["Nb", 0.7893, 0.7255, 0.5179], ["O", 0.0987, 0.8897, 0.6337], ["Nb", 0.9956, 0.5743, 0.574], ["O", 0.0998, 0.3463, 0.5115], ["O", 0.1482, 0.7647, 0.5689], ["O", 0.509, 0.9351, 0.7142], ["O", 0.4912, 0.9948, 0.8117], ["O", 0.8753, 0.6447, 0.593], ["O", 0.2306, 0.6384, 0.2981], ["O", 0.1299, 0.6943, 0.8402], ["Nb", 0.0341, 0.648, 0.4476], ["Nb", 0.7754, 0.326, 0.3229], ["O", 0.2971, 0.2599, 0.8588], ["O", 0.8377, 0.7074, 0.3314], ["O", 0.3167, 0.6122, 0.6917], ["O", 0.5019, 0.5111, 0.6621], ["O", 0.0955, 0.2642, 0.4208], ["O", 0.9689, 0.1698, 0.2649], ["Nb", 0.3445, 0.7793, 0.7187], ["O", 0.2014, 0.8193, 0.7168], ["O", 0.1726, 0.5565, 0.5783], ["O", 0.3356, 0.7427, 0.7845], ["O", 0.975, 0.9213, 0.2512], ["O", 0.8067, 0.1594, 0.5173], ["O", 0.6948, 0.7744, 0.2687], ["Y", 0.5197, 0.6961, 0.4345], ["Nb", 0.3261, 0.075, 0.3428], ["O", 0.6957, 0.2975, 0.4695], ["O", 0.6025, 0.553, 0.3964], ["O", 0.0207, 0.4931, 0.9166], ["O", 0.8939, 0.4116, 0.7354], ["Nb", 0.3694, 0.4357, 0.844], ["Nb", 0.3178, 0.7513, 0.5841], ["O", 0.8309, 0.4319, 0.5496], ["Nb", 0.9159, 0.2768, 0.7645], ["O", 0.1656, 0.9135, 0.3258], ["Nb", 0.3537, 0.512, 0.6438], ["O", 0.4786, 0.3044, 0.4347], ["O", 0.368, 0.8384, 0.8928], ["O", 0.4113, 0.3257, 0.2206], ["O", 0.266, 0.514, 0.8682], ["O", 0.2368, 0.975, 0.5112], ["O", 0.7449, 0.1541, 0.7807], ["Y", 0.3088, 0.1836, 0.7826], ["O", 0.4618, 0.0689, 0.4676], ["O", 0.1663, 0.0892, 0.7114], ["O", 0.4224, 0.6695, 0.6015], ["O", 0.2407, 0.1034, 0.4049], ["O", 0.2147, 0.8113, 0.4427], ["O", 0.6444, 0.2009, 0.6974], ["O", 0.3191, 0.2422, 0.5061], ["O", 0.5101, 0.886, 0.4427], ["O", 0.8585, 0.581, 0.4241], ["Y", 0.6353, 0.1159, 0.4155], ["Nb", 0.2651, 0.4863, 0.5259], ["O", 0.4324, 0.9125, 0.5498], ["O", 0.9708, 0.0073, 0.3465], ["O", 0.5448, 0.1764, 0.5624], ["Nb", 0.9654, 0.1792, 0.4731], ["O", 0.6817, 0.705, 0.5765], ["O", 0.6835, 0.5393, 0.495], ["Y", 0.3089, 0.3623, 0.3984], ["Nb", 0.106, 0.5286, 0.862], ["O", 0.5501, 0.5346, 0.8677], ["Nb", 0.3261, 0.1241, 0.4654], ["Nb", 0.718, 0.2536, 0.5344], ["O", 0.9403, 0.0301, 0.6522], ["O", 0.7582, 0.2362, 0.6136], ["O", 0.7431, 0.4678, 0.6687], ["O", 0.1706, 0.3587, 0.3334], ["Nb", 0.055, 0.1792, 0.6906], ["Y", 0.5557, 0.0546, 0.6339], ["O", 0.323, 0.4169, 0.5782], ["O", 0.037, 0.5598, 0.5013], ["O", 0.8329, 0.1304, 0.4208], ["O", 0.4487, 0.0441, 0.3694], ["Nb", 0.4927, 0.3286, 0.2803], ["O", 0.2568, 0.9997, 0.837], ["Y", 0.3925, 0.2466, 0.5804], ["O", 0.1713, 0.0926, 0.5786], ["O", 0.5339, 0.2535, 0.7939], ["Nb", 0.6604, 0.4507, 0.435], ["O", 0.9257, 0.2433, 0.6902], ["O", 0.7335, 0.1532, 0.3336], ["Nb", 0.3157, 0.8577, 0.8365], ["O", 0.3734, 0.0973, 0.6404], ["Nb", 0.6967, 0.5691, 0.6271], ["O", 0.202, 0.3305, 0.6636], ["O", 0.587, 0.4342, 0.5877], ["O", 0.4069, 0.1314, 0.2794], ["O", 0.971, 0.7672, 0.5013], ["O", 0.3721, 0.494, 0.4739], ["O", 0.9596, 0.4023, 0.3259], ["O", 0.5141, 0.1865, 0.8936], ["O", 0.6738, 0.3609, 0.2737], ["Nb", 0.231, 0.9795, 0.6804], ["Nb", 0.8173, 0.3497, 0.6689], ["Nb", 0.5537, 0.1243, 0.7619], ["O", 0.3294, 0.6874, 0.5059], ["O", 0.6672, 0.9395, 0.6198], ["O", 0.5293, 0.5051, 0.2981], ["Nb", 0.6569, 0.6745, 0.3273], ["O", 0.7157, 0.7883, 0.4754], ["Nb", 0.0916, 0.9186, 0.5623], ["O", 0.3749, 0.0692, 0.7365], ["O", 0.6164, 0.7792, 0.3638], ["O", 0.973, 0.4907, 0.6343], ["O", 0.3847, 0.2744, 0.3394], ["Nb", 0.7847, 0.8785, 0.6206], ["O", 0.0885, 0.5708, 0.3998], ["H", 0.7701, 0.8141, 0.2463], ["H", 0.0551, 0.2458, 0.2558], ["H", 0.9701, 0.0888, 0.254], ["H", 0.3639, 0.2399, 0.2041], ["H", 0.6206, 0.5133, 0.8629], ["H", 0.5324, 0.2135, 0.8598], ["H", 0.5427, 0.1208, 0.8973], ["H", 0.2817, 0.0511, 0.8671]]}, "structure_after_r2scan": {"lattice_angstrom": [[11.424, 0.0, 0.0], [-5.712, 9.894, 0.0], [0.0, 0.0, 27.576]], "sites_fractional": [["W", 0.1156, 0.604, 0.0627], ["Se", 0.7827, 0.2713, 0.0016], ["Se", 0.7825, 0.2715, 0.1228], ["W", 0.2823, 0.9374, 0.0622], ["Se", 0.9497, 0.6054, 0.002], ["Se", 0.9485, 0.6042, 0.123], ["W", 0.1143, 0.1028, 0.0615], ["Se", 0.7823, 0.7714, 0.0018], ["Se", 0.7815, 0.7711, 0.1228], ["W", 0.2834, 0.4385, 0.0626], ["Se", 0.9481, 0.1044, 0.0013], ["Se", 0.9495, 0.1043, 0.1227], ["W", 0.4485, 0.7706, 0.0624], ["Se", 0.1174, 0.4376, 0.0025], ["Se", 0.1158, 0.4373, 0.1233], ["W", 0.4497, 0.2705, 0.0614], ["Se", 0.1154, 0.9364, 0.0013], ["Se", 0.1158, 0.9378, 0.1227], ["W", 0.6151, 0.6043, 0.062], ["Se", 0.2823, 0.2718, 0.0012], ["Se", 0.2806, 0.2683, 0.1212], ["W", 0.782, 0.9381, 0.0623], ["Se", 0.4484, 0.6045, 0.0014], ["Se", 0.4497, 0.6046, 0.1232], ["W", 0.6156, 0.1045, 0.0623], ["Se", 0.2812, 0.7696, 0.0019], ["Se", 0.2821, 0.7712, 0.1232], ["W", 0.7823, 0.438, 0.062], ["Se", 0.4487, 0.103, 0.0014], ["Se", 0.4487, 0.1047, 0.1228], ["W", 0.9487, 0.7711, 0.0625], ["Se", 0.6159, 0.4381, 0.0011], ["Se", 0.6156, 0.4376, 0.1223], ["W", 0.9492, 0.271, 0.0623], ["Se", 0.6149, 0.9374, 0.0017], ["Se", 0.6154, 0.9377, 0.1229], ["O", 0.0363, 0.4048, 0.8143], ["Y", 0.9747, 0.2129, 0.3513], ["O", 0.3749, 0.413, 0.7906], ["Nb", 0.1971, 0.5486, 0.3468], ["O", 0.3552, 0.8603, 0.6438], ["O", 0.0059, 0.0642, 0.4845], ["O", 0.355, 0.5895, 0.3855], ["O", 0.7097, 0.3636, 0.3775], ["O", 0.0487, 0.2037, 0.7564], ["Nb", 0.9979, 0.9059, 0.3107], ["O", 0.9238, 0.9094, 0.5637], ["Nb", 0.3876, 0.8937, 0.4837], ["O", 0.7579, 0.759, 0.6644], ["Nb", 0.805, 0.7419, 0.5172], ["O", 0.1147, 0.9048, 0.6336], ["Nb", 0.0101, 0.5908, 0.573], ["O", 0.1078, 0.3585, 0.5131], ["O", 0.1654, 0.7821, 0.5689], ["O", 0.5226, 0.9525, 0.7153], ["O", 0.5054, 0.0153, 0.8121], ["O", 0.8903, 0.6609, 0.5917], ["O", 0.2522, 0.6547, 0.2978], ["O", 0.1627, 0.7091, 0.8533], ["Nb", 0.0507, 0.67, 0.4477], ["Nb", 0.7884, 0.3466, 0.3219], ["O", 0.2846, 0.2427, 0.8619], ["O", 0.8536, 0.7272, 0.3313], ["O", 0.3345, 0.6295, 0.6941], ["O", 0.5178, 0.526, 0.6619], ["O", 0.1084, 0.2855, 0.421], ["O", 0.972, 0.1817, 0.2649], ["Nb", 0.3599, 0.7954, 0.7224], ["O", 0.2176, 0.8372, 0.7195], ["O", 0.1881, 0.5745, 0.5783], ["O", 0.352, 0.7638, 0.7878], ["O", 0.9993, 0.9573, 0.2509], ["O", 0.8126, 0.1703, 0.5159], ["O", 0.7047, 0.7999, 0.2745], ["Y", 0.5277, 0.7123, 0.4366], ["Nb", 0.338, 0.0947, 0.3418], ["O", 0.7105, 0.3165, 0.4691], ["O", 0.6148, 0.5677, 0.3983], ["O", 0.9991, 0.4699, 0.9118], ["O", 0.908, 0.4249, 0.7334], ["Nb", 0.3687, 0.4233, 0.8562], ["Nb", 0.3334, 0.7689, 0.5858], ["O", 0.8502, 0.447, 0.5478], ["Nb", 0.935, 0.2927, 0.7629], ["O", 0.1754, 0.9352, 0.326], ["Nb", 0.3685, 0.5286, 0.6458], ["O", 0.4926, 0.3198, 0.4358], ["O", 0.3993, 0.8974, 0.8991], ["O", 0.4188, 0.3583, 0.2218], ["O", 0.2692, 0.5058, 0.8808], ["O", 0.257, 0.9965, 0.5136], ["O", 0.7628, 0.1741, 0.7799], ["Y", 0.3239, 0.1977, 0.7836], ["O", 0.4783, 0.0878, 0.4685], ["O", 0.18, 0.1015, 0.71], ["O", 0.4366, 0.6876, 0.6045], ["O", 0.2542, 0.1238, 0.4054], ["O", 0.233, 0.8338, 0.4452], ["O", 0.6607, 0.2169, 0.6957], ["O", 0.3293, 0.2578, 0.5065], ["O", 0.5251, 0.9059, 0.4439], ["O", 0.8725, 0.5969, 0.425], ["Y", 0.6482, 0.1346, 0.4144], ["Nb", 0.2738, 0.5005, 0.5262], ["O", 0.4512, 0.9312, 0.5523], ["O", 0.9847, 0.0294, 0.3473], ["O", 0.5568, 0.1949, 0.5616], ["Nb", 0.9776, 0.196, 0.4718], ["O", 0.6958, 0.7198, 0.5756], ["O", 0.6991, 0.555, 0.4959], ["Y", 0.3218, 0.3802, 0.3974], ["Nb", 0.1182, 0.5303, 0.8666], ["O", 0.5469, 0.5124, 0.8809], ["Nb", 0.3423, 0.1446, 0.4651], ["Nb", 0.7299, 0.2682, 0.5341], ["O", 0.9528, 0.0422, 0.6507], ["O", 0.7709, 0.25, 0.6115], ["O", 0.7603, 0.4836, 0.667], ["O", 0.185, 0.3766, 0.3339], ["Nb", 0.0694, 0.1903, 0.6889], ["Y", 0.5673, 0.0697, 0.6332], ["O", 0.3381, 0.438, 0.5785], ["O", 0.0595, 0.5805, 0.5001], ["O", 0.8468, 0.152, 0.4195], ["O", 0.4592, 0.0634, 0.3699], ["Nb", 0.502, 0.3469, 0.2781], ["O", 0.26, 0.0071, 0.8335], ["Y", 0.4053, 0.2643, 0.5807], ["O", 0.1815, 0.1097, 0.5792], ["O", 0.5488, 0.2691, 0.7936], ["Nb", 0.6761, 0.4671, 0.4354], ["O", 0.9441, 0.2612, 0.6879], ["O", 0.7463, 0.1742, 0.3329], ["Nb", 0.3339, 0.8812, 0.8422], ["O", 0.3873, 0.1136, 0.6393], ["Nb", 0.7113, 0.5844, 0.627], ["O", 0.2206, 0.3452, 0.6641], ["O", 0.602, 0.4509, 0.5869], ["O", 0.4202, 0.1515, 0.2788], ["O", 0.9878, 0.7838, 0.5002], ["O", 0.3791, 0.5071, 0.474], ["O", 0.9733, 0.4225, 0.3267], ["O", 0.5455, 0.2366, 0.8947], ["O", 0.6831, 0.3758, 0.2732], ["Nb", 0.2485, 0.9934, 0.6806], ["Nb", 0.8319, 0.3621, 0.668], ["Nb", 0.5704, 0.141, 0.7622], ["O", 0.3484, 0.7073, 0.5074], ["O", 0.679, 0.9532, 0.6199], ["O", 0.5517, 0.5247, 0.3003], ["Nb", 0.6731, 0.6934, 0.3308], ["O", 0.7296, 0.8038, 0.4757], ["Nb", 0.1083, 0.9367, 0.5628], ["O", 0.3936, 0.0897, 0.7344], ["O", 0.6352, 0.798, 0.3687], ["O", 0.9867, 0.5063, 0.6325], ["O", 0.3935, 0.2916, 0.3382], ["Nb", 0.7962, 0.8919, 0.6194], ["O", 0.1067, 0.5984, 0.3988], ["H", 0.7149, 0.789, 0.2405], ["H", 0.0414, 0.2548, 0.2461], ["H", 0.9712, 0.0986, 0.2542], ["H", 0.355, 0.2844, 0.2017], ["H", 0.6125, 0.4825, 0.8798], ["H", 0.5718, 0.2523, 0.8607], ["H", 0.5469, 0.1553, 0.9034], ["H", 0.2446, 0.0428, 0.8635]]}, "definitions": "The barrier for holes is the channel's valence edge less the insulator's, and that for electrons is the insulator's conduction edge less the channel's. By our own rule, the glass's valence edge passes over one filled level for every 20 anions, which in oxides usually puts it 0.2 to 0.7 eV under the highest, and with nitrogen can put it further. Its conduction edge passes over up to as many empty levels that are spread over fewer than ten atoms.", "run_times": ["r²SCAN and HSE06 on the channel in our DFT code, 2 runs (3 to 12 atoms): 24 to 45 s each on 16 vCPUs (AMD EPYC, Intel Xeon).", "melt, quench and vibrations of the glass with PET-MAD, 6 runs (99 atoms): 2,454 to 2,585 s each on 4 vCPUs (AMD EPYC).", "r²SCAN relaxation of the glass in our DFT code, 6 runs (99 atoms): 217 to 1,347 s each on 16 vCPUs (AMD EPYC, Intel Xeon).", "levels of the glass in our DFT code, once with HSE06 and twice with dielectric-dependent PBE0, 6 runs (99 atoms): 314 to 1,065 s each on 16 vCPUs (AMD EPYC, Intel Xeon).", "melt and quench of the film with PET-MAD, 16 runs (131 atoms): 2,088 to 4,476 s each on 4 vCPUs (AMD EPYC).", "relaxation of the sheet on the film with PET-MAD and D3, 16 runs (167 atoms): 264 to 765 s each on 4 vCPUs (AMD EPYC, Intel Xeon).", "r²SCAN+rVV10 relaxation of the stack in our DFT code, 16 runs (167 atoms): 78 to 166 s each on 16 vCPUs (AMD EPYC)."]}